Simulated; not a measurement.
{"formula": "NaGaOSe", "space_group": "Pmc2_1", "property": "elastic stiffness", "method": {"name": "r²SCAN, from the stresses under strains of about 1% with the atoms relaxed, at 0 K", "program": "dft", "known_error": "In our tests of r²SCAN on semiconductors and insulators without moments, the bulk modulus was typically 6% from the measured one (167 crystals), and the shear modulus 4%, mostly too high (57)."}, "notes": ["The constants are the independent ones, in Voigt's notation, with x along a and y in the plane of a and b.", "The remaining notes are on the crystal's structure and ground state.", "The gap in r²SCAN is typically 20 to 30% too narrow, by our tests."], "structure": {"cell": {"a": 3.814, "b": 7.358, "c": 5.7}, "sites": [["Na", "2a", 0, 0.2226, 0], ["Ga", "2b", 0.5, 0.3855, 0.4085], ["O", "2b", 0.5, 0.4038, 0.082], ["Se", "2a", 0, 0.1982, 0.5059]], "relaxed_in": "r²SCAN", "starting_structure": "a calculated one from the Open Quantum Materials Database"}, "values": {"bulk_modulus_GPa": null, "shear_modulus_GPa": null, "young_modulus_GPa": null, "poisson_ratio": null, "elastically_stable": false, "elastic_constants_GPa": {"C11": 89.0, "C12": 21.7, "C13": 10.4, "C22": 48.3, "C23": 23.5, "C33": 118, "C44": 19.9, "C55": 14.5, "C66": -4.9}, "density_g_per_cm3": 3.9}, "ground_state": {"method": "r²SCAN", "program": "dft", "energy_above_hull_meV_per_atom": 9, "magnetic_order": "none"}, "notes_on_the_results": {"notes": ["The crystal is mechanically unstable, and has no moduli: the strain ε₆ lowers its energy."]}, "run_times": {"this_property": ["r²SCAN relaxation in a fixed cell for the elastic constants, 6 runs (8 atoms, 120 k-points): from 7 s (4 steps) to 11 s (5 steps) on 16 vCPUs (AMD EPYC), summing to 53 s.", "r²SCAN relaxation in a fixed cell for the elastic constants (8 atoms, 120 k-points, 2 steps): 10 s on 4 vCPUs (AMD EPYC).", "Together these used 15 vCPU-minutes."]}}